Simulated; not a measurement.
{"formula": "Cs2SnCl6", "space_group": "Fm-3m", "property": "lattice thermal conductivity", "of": {"temperature_K": 300}, "method": {"name": "the phonons' Boltzmann equation with three-phonon, four-phonon and isotope scattering, and wave-like tunnelling between branches, on forces from r²SCAN+rVV10", "program": "The DFT code, phono3py 4.13 and FourPhonon 1.3, with our own scripts for the force constants", "known_error": "In our test of r²SCAN near 300 K on 7 crystals with such strongly damped phonons, it was typically a factor of 1.4 from the measured value, and mostly too low."}, "notes": ["The conductivity is a mean over directions, for the perfect lattice as it is at 0 K, whether or not that survives to this temperature.", "The force constants were fitted to the forces in 56 randomly displaced supercells, with Born charges found by perturbation theory with r²SCAN.", "The strongest bonds set the cubic forces' share, which says little of a loosely held atom.", "The carriers' medians are weighted by the heat that each mode carries, and that of the free path needn't be the product of the other two. These medians follow whichever modes still carry the heat, so more scattering can raise them.", "Branches are counted from the lowest at each wavevector.", "The phonons' mesh has 1,331 wavevectors, and a listed mode's share of the heat is that of all its equivalent wavevectors together. The modes nearest Γ also stand for the longer waves that the mesh misses, so their shares, and those of the lowest frequencies, depend on the mesh.", "Tunnelling between branches is in the conductivity, and is left out of the shares of the heat and of the medians.", "The grains' walls are taken to scatter every phonon.", "Wavevectors q are in the reciprocal axes of the conventional cell.", "The values leave out spin–orbit coupling.", "The remaining notes are on the crystal's structure and ground state.", "The gap of a halide in r²SCAN+rVV10 is typically 25 to 35% too narrow, by our tests."], "caution": "Some of these results are doubtful; see the notes after them.", "values": {"conductivity_W_per_m_K": 0.73, "isotopically_pure_conductivity_W_per_m_K": 0.74, "conductivity_in_100_nm_grains_W_per_m_K": 0.63, "frequency_below_which_heat_is_carried_in_100_nm_grains_cm-1": {"50%": 33, "90%": 67}, "percent_of_heat_by_the_lowest_three_branches_in_100_nm_grains": 81, "lattice_thermal_diffusivity_mm2_per_s": 0.56, "isochoric_heat_capacity_MJ_per_m3_K": 1.3, "heat_carriers": {"median_free_path_nm": 11, "median_speed_km_per_s": 1.4, "median_lifetime_ps": 6.4, "percent_of_heat_capacity_that_carries_half_the_heat": 1.7}, "frequency_below_which_heat_is_carried_cm-1": {"50%": 29, "90%": 63}, "percent_of_heat_by_frequency_cm-1": {"0 to 10": 4, "10 to 20": 21, "20 to 30": 25, "30 to 40": 22, "40 to 50": 12, "50 to 60": 4, "60 to 70": 4, "70 to 80": 2, "80 to 90": 1, "over 90": 5}, "percent_of_heat_by_branch": {"1": 27, "2": 25, "3": 31, "4": 1, "5": 1, "6": 5, "7 to 27": 9}, "modes_that_carry_the_most_heat": [{"branch": 3, "at": "q = (1/11, 1/11, 1/11)", "equivalent_wavevectors": 8, "frequency_cm-1": 15, "speed_km_per_s": 2.8, "lifetime_ps": 20, "percent_of_heat": 4.2}, {"branch": 3, "at": "q = (3/11, 1/11, 1/11)", "equivalent_wavevectors": 24, "frequency_cm-1": 26, "speed_km_per_s": 2.5, "lifetime_ps": 10, "percent_of_heat": 3.7}, {"branch": 3, "at": "q = (2/11, 0, 0)", "equivalent_wavevectors": 6, "frequency_cm-1": 15, "speed_km_per_s": 2.5, "lifetime_ps": 31, "percent_of_heat": 3.6}, {"branch": 3, "at": "q = (2/11, 2/11, 0)", "equivalent_wavevectors": 12, "frequency_cm-1": 23, "speed_km_per_s": 2.6, "lifetime_ps": 12, "percent_of_heat": 2.4}, {"branch": 1, "at": "q = (2/11, 2/11, 0)", "equivalent_wavevectors": 12, "frequency_cm-1": 11, "speed_km_per_s": 1.3, "lifetime_ps": 49, "percent_of_heat": 2.4}, {"branch": 1, "at": "q = (1/11, 1/11, 1/11)", "equivalent_wavevectors": 8, "frequency_cm-1": 7, "speed_km_per_s": 1.4, "lifetime_ps": 43, "percent_of_heat": 2.2}, {"branch": 2, "at": "q = (1/11, 1/11, 1/11)", "equivalent_wavevectors": 8, "frequency_cm-1": 7, "speed_km_per_s": 1.4, "lifetime_ps": 43, "percent_of_heat": 2.2}, {"branch": 3, "at": "q = (3/11, 3/11, 1/11)", "equivalent_wavevectors": 24, "frequency_cm-1": 34, "speed_km_per_s": 2.4, "lifetime_ps": 7.5, "percent_of_heat": 2.1}], "heat_capacity_weighted_anharmonic_linewidth_percent_of_frequency": 5.0, "cubic_forces_at_classical_thermal_displacements_percent_of_harmonic": 23, "four_phonon_percent_of_heat_carrying_phonons_scattering": 15, "tunnelling_percent_of_conductivity": 13}, "structure": {"cell": {"a": 10.284}, "sites": [["Cs", "8c", 0.25, 0.25, 0.25], ["Sn", "4a", 0, 0, 0], ["Cl", "24e", 0.2384, 0, 0]], "relaxed_in": "r²SCAN+rVV10", "starting_structure": "a measured one from the Crystallography Open Database"}, "ground_state": {"method": "r²SCAN+rVV10", "program": "dft", "energy_above_hull_meV_per_atom": 0, "magnetic_order": "none"}, "notes_on_the_results": {"notes": ["The conductivity would be 19% higher without four-phonon scattering, and 3% lower in the relaxation-time approximation.", "Our own correction for the longest sound waves, which phono3py's mesh samples poorly, gives 7% of the conductivity.", "Tunnelling isn't calculated again for the mean values without four-phonon scattering, with one isotope of each element and in grains, but is held at 0.09 W/(m K).", "By the fitted force constants, the lowest optical mode at Γ is 55 cm⁻¹, with 98% of its kinetic energy on Cs; and the lowest mode of the waves that double the cell, at L, is 31 cm⁻¹, moving the atoms mostly across the wavevector, with 43% of its kinetic energy on Cs, 33% on Cl and 24% on Sn. Under 40 cm⁻¹ the fit can be off by tens of cm⁻¹, and can hide a weak instability.", "At 300 K its phonons are strongly damped. Heat then also shifts their frequencies, which is left out, and can change the value by a third or more.", "A separate calculation of its harmonic spectrum, by frozen waves, found no imaginary mode at its own wavevectors."]}, "run_times": {"this_property": ["Drawing of randomly displaced supercells: 1 s on 4 vCPUs (Intel Xeon).", "r²SCAN+rVV10 single point, 40 runs: from 10 s (27 atoms, 4 k-points) to 21 s (36 atoms, 4 k-points) on 4 vCPUs (AMD EPYC), summing to 9.8 min.", "r²SCAN+rVV10 single point, 20 runs: from 7 s (27 atoms, 9 k-points) to 13 s (45 atoms, 2×2×2 k-mesh) on 16 vCPUs (AMD EPYC), summing to 3.1 min.", "r²SCAN DFPT permittivity and Born charges with their ground state (9 atoms, 4×4×4 k-mesh, further k-points of its own for the field's response): 20 s on 4 vCPUs (AMD EPYC).", "phono3py and FourPhonon, phonon Boltzmann transport with three-phonon scattering and randomly sampled four-phonon processes, after a fit of force constants to given forces (9 atoms, 1,331 three-phonon q-points): 58 s on 16 vCPUs (AMD EPYC).", "Together these used 1.8 vCPU-hours."]}}